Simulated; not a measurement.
{"formula": "BaBiO2(NO3)", "space_group": "Cm", "property": "Bader charges", "method": {"name": "r²SCAN, with Bader's analysis of the density", "program": "our DFT code", "known_error": "In our tests on over 100 crystals, our DFT code's and VASP's mean charges of an element differed by 0.01 e in the median, and by about 0.3 e at most, in perchlorates, where our DFT code's match a calculation with all the electrons."}, "notes": ["Sites are numbered by element in the order of the structure's list, and are given only where an element's atoms differ by 0.05 e or more.", "A Bader charge is not an oxidation state: in a salt it's usually smaller, and in an alloy it also counts how the atoms share the space.", "Our own script averages the atoms' charges, and gives any maximum of the density on a bond between two like atoms of a non-metal or metalloid to those atoms.", "The values leave out spin–orbit coupling."], "caution": "The crystal's structure or ground state is in some doubt; see the notes after the results.", "structure": {"cell": {"a": 5.741, "b": 15.435, "c": 6.007, "beta": 89.42}, "sites": [["Ba", "4b", 0, 0.1521, 0], ["Bi", "4b", 0.0066, 0.3138, 0.4985], ["N", "2a", 0.0237, 0, 0.5332], ["N", "2a", 0.5406, 0, 0.0296], ["O", "2a", -0.0719, 0, 0.7236], ["O", "2a", 0.7212, 0, 0.1454], ["O", "4b", 0.071, 0.0705, 0.4418], ["O", "4b", 0.2577, 0.2503, 0.7216], ["O", "4b", 0.2558, 0.2486, 0.2758], ["O", "4b", 0.4527, 0.0707, -0.0281]], "relaxed_in": "r²SCAN", "starting_structure": "a calculated one from the Materials Project"}, "values": {"mean_charges_e": {"Ba": 1.66, "Bi": 1.83, "N": 0.89, "O": -0.88}, "charges_of_unlike_sites_e": {"O1": -0.63, "O2": -0.6, "O3": -0.6, "O4": -1.28, "O5": -1.28, "O6": -0.61}, "mean_basin_volumes_Å3": {"Ba": 24.5, "Bi": 24.0, "N": 5.9, "O": 15.5}}, "ground_state": {"method": "r²SCAN", "program": "our DFT code", "energy_above_hull_meV_per_atom": 0, "magnetic_order": "none"}, "notes_on_the_results": {"notes": ["The remaining notes are on the crystal's structure and ground state.", "The crystal's relaxation moved far from the starting structure.", "Without spin–orbit coupling, a wide gap in r²SCAN of an oxide of Bi is typically within about 10% of the measured edge of absorption."]}, "run_times": {"this_property": ["Our DFT code, r²SCAN single point with Bader charges (16 atoms, 160 k-points): 16 s on 16 vCPUs (AMD EPYC)."]}}